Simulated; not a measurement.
{"formula": "Th2Au3Zn", "space_group": "Imm2", "property": "optical response and colour of a metal", "method": {"name": "r²SCAN", "program": "dft", "known_error": "In our tests on 21 metals, its reflectance near 633 nm missed the measured one by 4 percentage points in the median, but by 19 to 28 in copper, TiN and AuAl₂, and in an earlier test by 38 in VN."}, "notes": ["The spectrum is that of independent particles, without local fields or spin–orbit coupling. The free electrons' damping isn't calculated, but taken as 0.1 eV. The transitions between bands are smeared by 0.1 eV, and their lifetimes, which would smooth peaks and dips, are left out.", "A reflectance is a flat surface's at normal incidence, and the colour is that of its mirror reflection in daylight. They and ε are means over polarisations. The film is free-standing and has that mean ε, and the sunlight is AM1.5G. The sphere is far smaller than the wavelength, and a value for a range is a mean over photon energy.", "r²SCAN puts the filled d bands of Au too high, so any transitions from them begin too low, in a true metal by some tenths of an eV.", "The lowest plasmon is taken as the first energy at which ε₁ rises through zero with an ε₂ under 2, or under 5 if that zero is sharp. The strongest peak of energy loss can lie far higher. Over 8 eV ε₁ often grazes zero, so the plasmon can be many eV wide, and another zero could have counted. Its energy hasn't been tested against measurement."], "values": {"unscreened_plasma_energy_of_free_electrons_eV": 3.99, "least_unscreened_plasma_energy_over_polarisations_eV": 3.32, "polarisation_of_plasmon_and_onset": "along b", "lowest_plasmon_eV": 13.35, "interband_onset_eV": null, "reflectance_percent": {"450 nm": 47, "550 nm": 66, "633 nm": 64, "650 nm": 63}, "permittivity_at_633_nm": {"ε1": -8.4, "ε2": 22}, "interband_ε2": {"0.5 eV": 78, "0.75 eV": 49, "1 eV": 37, "1.25 eV": 31, "1.5 eV": 27, "2 eV": 21, "3 eV": 8.6, "5 eV": 8.2}, "plasmonic_quality_−ε1/ε2_at_633_nm": 0.37, "colour_CIELAB": {"L*": 84, "a*": -6, "b*": 14, "C*": 16}, "sunlight_absorbed_by_an_opaque_piece_percent": 37, "daylight_through_a_10_nm_film_percent": 26, "width_of_hyperbolic_range_eV": 0.0, "absorption_of_a_small_sphere_in_water_um2_per_um3": {"400 to 700 nm": 22, "700 to 1350 nm": 4.7}, "mean_interband_ε2_from_800_to_2500_nm": 41}, "structure": {"cell": {"a": 4.693, "b": 6.976, "c": 8.178}, "sites": [["Th", "4d", 0, 0.255, 0], ["Au", "2a", 0, 0, 0.317], ["Au", "2a", 0, 0, 0.6627], ["Au", "2b", 0, 0.5, 0.3514], ["Zn", "2b", 0, 0.5, 0.6699]], "relaxed_in": "r²SCAN", "starting_structure": "a guess, made by putting other elements into another crystal's structure, and relaxing or resizing it with learned potentials"}, "ground_state": {"method": "r²SCAN", "program": "dft", "energy_above_hull_meV_per_atom": 0, "magnetic_order": "none"}, "notes_on_the_results": {"notes": ["The free electrons' plasma energy is 3.99 eV (3.7 along a, 4.8 along b and 3.3 along c). The plasmon is given for light polarised along b, where the crystal conducts best. That polarisation's ε₁ first rises through zero at 2.92 eV, but with an ε₂ of 8.0 that is too damped to count as a plasmon. The lowest zero that is sharp, or has little loss, is the plasmon at 13.35 eV.", "For light polarised along b, the ε₂ of the transitions between bands is already over 1 at 0.3 eV, the lowest energy that is looked at, so no onset is given. A clear window, in which it stays under 1 just above the plasmon, is looked for only where the plasmon lies under 5 eV.", "At 633 nm, depending on the polarisation, it reflects 61% along a, 67% along b and 63% along c, a contrast of 7 points by the unrounded values.", "The absorption of a small sphere of it in water has no strong, clear peak between 0.5 and 5 eV, but rises to 51 μm² per μm³ by 5 eV. The sphere's plasmon needs ε₁ near −3.5 and a small ε₂.", "From 3.81 eV to 6.12 eV, ε₁ is negative for one polarisation and positive for another, and that is the widest of several such stretches. But to count as hyperbolic it has to be larger in size than ε₂ in both, and no such range is 0.05 eV wide. Within that stretch it comes nearest at 4.52 eV, where ε is 2.0 + 6.4i along a, −2.5 + 8.5i along b and 3.3 + 7.0i along c.", "The remaining notes are on the crystal's structure and ground state.", "The crystal's relaxation began in space group Cm with 6 atoms in the primitive cell, and ended within 0.03 Å of the higher symmetry of space group Imm2."]}, "run_times": {"this_property": ["r²SCAN single point with independent-particle optics (6 atoms, 480 k-points, 240-point k-mesh for the optics, 111 bands, k·p interpolation between the k-points): 2.0 min on 4 vCPUs (Intel Xeon)."]}}